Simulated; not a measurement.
{"formula": "NbVS2", "space_group": "Pnma", "property": "orbital make-up of the electronic states", "method": {"name": "r²SCAN, with Löwdin's projections of the states", "program": "our DFT code", "known_error": "In our tests on 61 crystals, our DFT code and VASP agreed within 0.05 eV on a centre and 1 point on a share nine times in ten, but another choice of orbitals often changes a share by 10 to 60% of itself, and typically moves a centre by 0.1 eV, or by 0.3 for an early metal's d and 0.7 for a metal's p."}, "notes": ["Our DFT code projects the states on free atoms' orbitals, made orthogonal by Löwdin's method, and our own script averages over energy, so counts and shares are approximate.", "A shell's centre is the mean energy of the middle 80% of its filled states, over all its element's atoms, and its marks are the means around their 10% and 90% points. Its count includes its share of the bonds, so a formally empty shell has one too.", "Energies are from the Fermi level, and states are counted down to −17 eV. A shell may have gaps between its marks, so its centre is a mean and needn't be a level. Weight in a distant band can pull a mark far out, and the centre too.", "Densities of states are of both spins, and are converged to about 5%, except beside narrow peaks and in dips. Those at the Fermi level are averaged over about 0.1 eV, so beside a steep edge they take in its tail.", "The rest of the states lies in shells that aren't named, such as most elements' outer s, or in no orbital, as between the atoms. Most metals' empty p shells aren't projected on, so their neighbours' counts and shares take in part of that weight.", "The remaining notes are on the crystal's structure and ground state.", "Without a U, r²SCAN can turn an insulating sulfide or selenide with moments into a metal, as r²SCAN did GaV₄S₈ in our tests, though most such metals had no gap in HSE06 either.", "r²SCAN can give a metal moments that are too large, or that the real one lacks, and can choose the wrong order."], "structure": {"cell": {"a": 5.674, "b": 3.249, "c": 13.756}, "sites": [["Nb", "4c", 0.0959, 0.25, 0.1905], ["V", "4c", 0.0664, 0.25, 0.4119], ["S", "4c", 0.2445, 0.25, 0.5653], ["S", "4c", 0.2408, 0.25, 0.8136]], "relaxed_in": "r²SCAN", "starting_structure": "a calculated one from the Alexandria database"}, "values": {"filled_shells": {"Nb 4d": {"electrons_per_atom": 4.3, "centre_eV": -3.39, "lower_mark_eV": null, "upper_mark_eV": -0.5}, "V 3d": {"electrons_per_atom": 4.0, "centre_eV": -2.11, "lower_mark_eV": -6.3, "upper_mark_eV": -0.4}, "S 3p": {"electrons_per_atom": 4.5, "centre_eV": -5.52, "lower_mark_eV": -7.4, "upper_mark_eV": -3.6}}, "states_at_the_fermi_level_per_eV_per_atom": 0.21, "mean_states_per_eV_per_atom_in_ranges_from_the_fermi_level": {"−1.5 to 0 eV": 0.65, "−0.3 to 0 eV": 0.49, "0 to 0.3 eV": 0.31, "0 to 1.5 eV": 0.64}, "shares_at_the_fermi_level_percent": {"Nb 4d": 47, "V 3d": 41, "S 3p": 6, "the rest": 6}, "states_at_the_fermi_level_per_eV_per_atom_of_its_element": {"Nb 4d": 0.4, "V 3d": 0.35, "S 3p": 0.024}}, "ground_state": {"method": "r²SCAN", "program": "our DFT code", "energy_above_hull_meV_per_atom": 153, "magnetic_order": "antiferromagnetic"}, "notes_on_the_results": {"notes": ["Part of Nb 4d lies far down, among the s bands, which pull its lower mark down to −9.4 eV, so that isn't given as a value.", "Within 1.5 eV of the Fermi level the density of states, per eV and atom and averaged over about 0.1 eV, is highest (0.97) at +1.25 eV. Within 1.5 eV of the Fermi level it is lowest (0.20) at +0.05 eV."]}, "run_times": {"this_property": ["Our DFT code, r²SCAN single point with density of states (16 atoms, 198 k-points, 1,200-point k-mesh for the density of states, spin-polarised): 2.2 min on 16 vCPUs (AMD EPYC)."]}}